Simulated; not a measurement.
{"formula": "CsBaTiF6", "space_group": "Imma", "property": "magnetic ground state among collinear orders", "method": {"name": "r²SCAN+U (U = 1.4 eV on Ti)", "program": "dft", "known_error": "On oxides and halides with a U in our tests, it told rightly whether a magnet has a net moment or is an antiferromagnet in 158 of 184, missed measured ordered moments by 0.3 μB on average, and gave an order to 10 of 11 that really have none. Its competing phases and elements may have used any of our builds. Put on one zero, their energies agreed within 0.13 meV per atom in nine of ten, but about one magnetic run in fifty ended in another state."}, "notes": ["The moments are spins alone, and a site's is that within a sphere whose radius is about 0.4 of its atom's shortest bond.", "In our tests on five chlorides and bromides, the gap in r²SCAN with a U was up to 1.5 eV too narrow. We have tested no fluoride, whose gap may be several eV too narrow.", "A U can give moments to a compound with one d electron that really has none, as it does the metal SrVO₃, and VO₂, whose ions really pair."], "caution": "Some of these results are doubtful; see the notes after them.", "structure": {"cell": {"a": 7.743, "b": 8.514, "c": 10.591}, "sites": [["Cs", "4e", 0, 0.25, 0.5936], ["Ba", "4a", 0, 0, 0], ["Ti", "4c", 0.25, 0.25, 0.25], ["F", "4e", 0, 0.25, 0.1841], ["F", "4e", 0, 0.25, 0.8729], ["F", "16j", 0.2131, 0.0847, 0.3746]], "relaxed_in": "r²SCAN+U (U = 1.4 eV on Ti)", "starting_structure": "a calculated one from the Alexandria database"}, "values": {"magnetic_order": "ferromagnetic", "kind_of_order_is_decided_in_this_method": false, "net_moment_μB_per_formula_unit": 1.0, "magnetisation_T": 0.067, "site_moments_μB": {"Ti": 0.71}, "list_of_orders": [{"order": "spins opposed in none of the Ti–Ti pairs at 3.87 Å and half at 6.79 Å", "energy_meV_per_magnetic_atom": 0.0}, {"order": "spins opposed in none of the Ti–Ti pairs at 3.87 Å and all at 6.79 Å", "energy_meV_per_magnetic_atom": 0.0}, {"order": "parallel spins", "energy_meV_per_magnetic_atom": 0}, {"order": "spins opposed in half of the Ti–Ti pairs at 3.87 Å and half at 6.79 Å", "energy_meV_per_magnetic_atom": 0.9}, {"order": "spins opposed in all of the Ti–Ti pairs at 3.87 Å and all at 6.79 Å", "energy_meV_per_magnetic_atom": 1.7}]}, "ground_state": {"method": "r²SCAN+U", "program": "dft", "energy_above_hull_meV_per_atom": 37}, "notes_on_the_results": {"notes": ["By their coarse meshes of k-points, the list's energies can be several meV off.", "The magnetic order is undecided, since the lowest states are too close to rank with confidence. One of them has opposed spins and no net moment, and the values are for another. The pairs that F bridges at over 140° are Ti–F–Ti at 3.87 Å (140°).", "This is the lowest state found from eight collinear starts. The list's distances and energies, per Ti, are from rougher runs with fewer k-points, on the structure relaxed from parallel spins. With the full k-points, and relaxed only where that promised a gain, the best other state lies within 0.1 meV per Ti of it. In the rougher runs, an opposed order at +1.7 meV per Ti has a gap in r²SCAN+U that is 0.19 eV wider than parallel spins'. The list leaves out further states, from +1.7 up.", "The electrons with a U may settle in several states, and this is the lowest that a search found in this cell. A run that starts from free atoms' orbitals, with high parallel spins, ends instead in another insulating state. That lies 44 meV per atom above the lowest state that a search of the orbitals finds, with both on a starting guess that a learned potential had relaxed and DFT hadn't."]}}